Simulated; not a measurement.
{"formula": "Ga3Cl7", "space_group": "Pna2_1", "property": "spin–orbit splittings at the band edges", "method": {"name": "r²SCAN with spin–orbit coupling", "program": "dft", "known_error": "In our tests on 11 semiconductors with no atom heavier than tellurium, r²SCAN's split-off energies were typically 5% under the measured ones (in Carrier and Wei, arXiv:cond-mat/0403409), while its gaps are usually too narrow, and its spin splittings have had only one test against measurement (Sakano et al., arXiv:1205.3005)."}, "notes": ["The bands, and so the gap, were made self-consistent with spin–orbit coupling, with no atom moved.", "Coordinates of k are in the reciprocal axes of the conventional cell.", "The remaining notes are on the crystal's structure and ground state.", "The gap of a halide in r²SCAN+rVV10 is typically 25 to 35% too narrow, by our tests."], "caution": "The crystal's structure or ground state is in some doubt; see the notes after the results.", "values": {"r²SCAN_gap_without_the_coupling_eV": 4.39, "r²SCAN_gap_with_the_coupling_eV": 4.38, "valence_top_at": "Γ", "conduction_bottom_at": "near k = (0, 0.17, 0)", "valence_spin_splitting_meV": 0, "valence_spin_splitting_coefficient_α_eV_Å": "under 0.05", "conduction_spin_splitting_meV": 7, "conduction_spin_splitting_coefficient_α_eV_Å": "under 0.05"}, "structure": {"cell": {"a": 11.651, "b": 8.671, "c": 10.446}, "sites": [["Ga", "4a", 0.0956, 0.1376, 0], ["Ga", "4a", 0.1151, 0.6217, 0.1088], ["Ga", "4a", 0.1757, 0.0741, 0.345], ["Cl", "4a", 0.0011, 0.8067, 0.1621], ["Cl", "4a", 0.0177, 0.1797, 0.28], ["Cl", "4a", 0.0324, 0.4555, -0.0175], ["Cl", "4a", 0.1542, 0.8713, 0.465], ["Cl", "4a", 0.2161, 0.5235, 0.2586], ["Cl", "4a", 0.2064, 0.545, 0.6886], ["Cl", "4a", 0.2427, 0.7522, -0.022]], "relaxed_in": "r²SCAN+rVV10", "starting_structure": "a measured one from the Crystallography Open Database"}, "ground_state": {"method": "r²SCAN+rVV10", "program": "dft", "energy_above_hull_meV_per_atom": 14, "magnetic_order": "none"}, "notes_on_the_results": {"notes": ["Without the coupling, neither edge is a threefold level that lies clear of the other bands, so no split-off energy is given.", "Spins at the valence edge: the band's two branches lie within 1 meV of each other. Near Γ they have no splitting that is linear in k, or one with a coefficient under 0.05 eV Å.", "Spins at the conduction edge: the band's two branches lie 7.4 meV apart. The edge lies 0.121 Å⁻¹ from Γ, where time reversal makes them meet, and 6.3 meV lower than the band there. Near Γ they have no splitting that is linear in k, or one with a coefficient under 0.05 eV Å. The fit gives about 0.042, which is too small to be resolved here.", "The remaining notes are on the crystal's structure and ground state.", "The crystal's relaxation moved far from the starting structure.", "Its volume ends 5% smaller than in the measured structure from which it began, which is beyond the usual error."]}, "run_times": {"this_property": ["r²SCAN single point (40 atoms, 12 k-points): 35 s on 4 vCPUs (AMD EPYC).", "r²SCAN single point (40 atoms, 54 k-points): 17 s on 16 vCPUs (AMD EPYC).", "r²SCAN single point with band energies, 2 runs (40 atoms, 12 k-points): 13 s (bands at 4 k-points) and 47 s (bands at 46 k-points) on 16 vCPUs (AMD EPYC).", "r²SCAN+SOC single point with band energies (40 atoms, 12 k-points, with a search for the band edges over many further k-points): 8.4 min on 16 vCPUs (AMD EPYC).", "Together these used 2.6 vCPU-hours."]}}